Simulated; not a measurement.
{"what": "The passage of one S atom through monolayer 1H-MoS₂ with no defect.", "series": ["Non-metal atoms through monolayer 1H-MoS₂ with no defect (the atom changes)", "S atoms through openings in monolayer 1H-MoS₂ (the opening changes)", "S atoms through sheets with no defect (the sheet changes)"], "method": "Plane-wave PAW DFT in VASP 6.6.1, with Gaussian smearing of 0.01 eV, and a correction of the energy for the cell's dipole. Structures, and every value that names no other method, are from r²SCAN+rVV10 on Γ alone, at its own lattice constant. Structures, paths and vibrations are on quicker settings (450 eV, coarser grids and softer datasets), and the values under energies are single points at 500 eV. At each minimum and top the next lower total moment was tried too. So was the next higher, if the free guest and the empty sheet have that much, if moments were opposed, or if the gap for turning a spin was under 1.2 eV. Where a low-lying state had two or more unpaired electrons on separate atoms, one start with those opposed was tried as well. The values of HSE06+D3(BJ), rev-vdW-DF2, RPBE+D3(0) are single points at those structures, from r²SCAN+rVV10's lowest spin state and any of another total within 0.4 eV, and not their own minima or saddles. D3 is added by the library dftd3, with no three-body term. Each value under energies includes the change that r²SCAN+rVV10 gave on a shifted 2×2 k-mesh. The periodic cell is neutral, with one guest, and the sheet free-standing, with no substrate or field. Spin is collinear, with no spin–orbit coupling. Energies are static, with no zero-point or thermal terms, except where they say so.", "search": "The learned potential PET-MAD-S 1.6 proposed the structures: it dropped the atom on up to ten spots of each face (or of one, where they're alike) and put it at 16 random places in the sheet, all within 2.4 Å of the cell's middle, and relaxed 10 ways through, of which 2 had their minima relaxed in DFT. The minima and tops given here were then relaxed in r²SCAN+rVV10, with every atom free and the cell fixed, by our own optimiser. A hop's images were roughly relaxed across it, each with a spring to its proposed place, and its saddle was then converged with no spring. A saddle's order was tested only in the guest's own vibrations. The atom was also dropped on any of the usual sites that those lacked in r²SCAN+rVV10 itself, and straight over the potential's best landing if that lay within the sheet and no other drop had reached it. The path is the lowest over all those hops, which may be joined through copies by symmetry. Hops that looked far lower than the highest weren't climbed. No path was tried on which the atom stays behind in place of one of the sheet's, or carries one away, so a lower route may exist.", "lab_check": "This kind missed its only measured barrier: r²SCAN+rVV10 gives 4.2 eV for H through flat graphene, four times the 1.0 eV that one lab infers for it (Sun et al., arXiv:1912.09220), perhaps of another process. H's binding to graphene is within 3% of a value inferred from its lifetime on graphite, and Si's bond in graphene's vacancy within 4% of its imaged length. Six of seven observed sites or moments are right. The exception is H on h-BN, which is seen on B in a thin film, and here rests unbonded. Nothing is checked for the chalcogenides, or for a barrier at a defect.", "known_errors": "The search can miss a lower path or minimum. Two random cases that were searched again, harder and from another seed, gave the same within 1 meV, which is too few to say how often. The cell's size is still untested for atoms. The other functionals are at the main one's lattice constant, so part of their spread is strain. In graphene and h-BN, RPBE gains about 0.8 eV for each Å by which the sheet's bonds lengthen in all, which can be most of a low barrier, and rev-vdW-DF2 a third of that. ", "definitions": "A minimum counts if the guest has pulled none of the sheet's atoms from its place, or else only where no other was found. A landing is the lowest such one that an atom dropped from that side relaxed into, which can lie within the sheet, or any lower one on the paths at over 2.1 Å from the middle on that side, if the way from there has the same top. A barrier is the path's top over that landing, so it leaves out the energy to get away again afterwards. The binding energy is the free atom's and the empty sheet's, less that of the deepest minimum that counts, which needn't lie on the path. A height is over the sheet's middle plane, as that lies about the atom.", "doubts": ["Some of these results are doubtful; see the notes after them."], "empty_sheet": {"cell": "Mo27S54", "lattice_constant_A": 3.176, "faces_are_alike": true, "widest_straight_channel_radius_to_the_nuclei_A": 1.83, "cell_moment_muB": 0, "gap_between_the_cells_levels_at_Γ_eV": {"r²SCAN+rVV10": 1.78, "HSE06+D3(BJ)": 2.17}}, "free_atom_moment_muB": {"r²SCAN+rVV10": 2.0, "HSE06+D3(BJ)": 2.0, "rev-vdW-DF2": 2.0, "RPBE+D3(0)": 2.0}, "outcome": "In r²SCAN+rVV10 the top lies 3.6 eV over the free atom, so a landed atom leaves the sheet more easily than it passes, unless leaving has as high a barrier, which wasn't calculated. The guest is one of the sheet's own elements, so it can fill an empty site, or change places with one of the sheet's atoms. Only its own passage was searched, and such an exchange may be far easier, so no rate is given.", "energies": {"barrier_from_above_eV": {"r²SCAN+rVV10": 5.58, "HSE06+D3(BJ)": 5.62, "rev-vdW-DF2": 5.29, "RPBE+D3(0)": 5.35}, "binding_energy_eV": {"r²SCAN+rVV10": 2.0, "HSE06+D3(BJ)": 2.08, "rev-vdW-DF2": 2.13, "RPBE+D3(0)": 2.04}, "top_over_the_free_atom_eV": {"r²SCAN+rVV10": 3.58, "HSE06+D3(BJ)": 3.54, "rev-vdW-DF2": 3.16, "RPBE+D3(0)": 3.31}}, "agreement": {"barrier_from_above": "The 4 functionals span 0.33 eV (6% of r²SCAN+rVV10's value), and agree on the sign.", "binding_energy": "The 4 functionals span 0.13 eV (6% of r²SCAN+rVV10's value), and agree on the sign.", "top_over_the_free_atom": "The 4 functionals span 0.42 eV (12% of r²SCAN+rVV10's value), and agree on the sign."}, "the_guest's_vibrations_per_cm": {"about": "Harmonic, and negative where imaginary. The sheet is held still, so the top's lowest, which is taken as the one along the path, can be real. Those under about 100, or 200 for H, are within the noise.", "at_the_landing_from_above": [110, 113, 455], "at_the_top": [-128, 511, 549]}, "what_zero_point_energy_would_add_to_the_barrier_eV": 0.02, "landing_from_above": {"height_A": 3.44, "nearest_neighbours_A": {"S": [1.92]}, "moment_in_the_guest's_paw_sphere_muB": 0.0, "guest_bader_charge_e": -0.11, "largest_move_of_a_sheet_atom_A": 0.05, "cell_moment_muB": 0, "gap_between_the_cells_levels_at_Γ_eV": {"r²SCAN+rVV10": 1.75, "HSE06+D3(BJ)": 2.12}}, "top_of_the_path": {"height_A": 0.0, "nearest_neighbours_A": {"S": [2.22, 2.23], "Mo": [2.23, 2.23, 2.23]}, "moment_in_the_guest's_paw_sphere_muB": 0.0, "guest_bader_charge_e": -0.46, "largest_move_of_a_sheet_atom_A": 0.75, "sheet_bonds_opened": ["Mo–S from 2.41 to 3.74 Å", "Mo–S from 2.41 to 3.74 Å", "Mo–S from 2.41 to 3.12 Å", "Mo–S from 2.41 to 3.13 Å"], "cell_moment_muB": 0, "gap_between_the_cells_levels_at_Γ_eV": {"r²SCAN+rVV10": 0.94, "HSE06+D3(BJ)": 1.3}, "energy_of_deforming_the_sheet_alone_eV": 7.85}, "path": {"about": "From above to below, in r²SCAN+rVV10 on the quicker settings and the coarser mesh. Energies count from the landing from above, and the images' include the smearing's entropy. Images are only roughly relaxed, on springs, and can lie a few per cent over a saddle. Of two humps in a hop that mirror each other only one was climbed.", "steps": [{"minimum_eV": 0.0, "height_A": 3.44, "nearest_neighbours_A": {"S": [1.92]}}, {"hop": "not climbed, as it looked far lower than the highest"}, {"minimum_eV": 1.87, "height_A": 2.55, "nearest_neighbours_A": {"S": [1.97], "Mo": [2.56]}}, {"hop": "not climbed, as it looked far lower than the highest"}, {"minimum_eV": 0.0, "height_A": 1.52, "nearest_neighbours_A": {"S": [1.92], "Mo": [2.41, 2.41, 2.41]}}, {"hop": "climbed", "top_eV": 5.62, "images_height_A": [1.52, 1.33, 1.2, 1.0, 0.74, 0.27, 0.0, -0.65, -1.0, -1.19, -1.33, -1.52], "images_eV": [0.0, 0.94, 3.26, 3.64, 3.85, 4.84, 5.62, 3.97, 3.65, 3.27, 0.94, 0.0], "images_cell_moment_muB": [0.0, 0.0, 0.0, 0.0, 0.0, 0.0, 0.0, 0.0, 0.0, 0.0, 0.0, 0.0]}, {"minimum_eV": 0.0, "height_A": -1.52, "nearest_neighbours_A": {"S": [1.92], "Mo": [2.41, 2.41, 2.41]}}, {"hop": "not climbed, as it looked far lower than the highest"}, {"minimum_eV": 1.87, "height_A": -1.94, "nearest_neighbours_A": {"S": [1.97], "Mo": [2.48, 2.48]}}, {"hop": "not climbed, as it looked far lower than the highest"}, {"minimum_eV": 0.0, "height_A": -3.44, "nearest_neighbours_A": {"S": [1.92]}}], "higher_paths_tops_eV": [6.55]}, "structures": {"about": "Cartesian positions in Å, from r²SCAN+rVV10, of the guest and then of 24 of the sheet's atoms about its way.", "cell": [[14.29, 8.25, 0.0], [-14.29, 8.25, 0.0], [0.0, 0.0, 17.0]], "empty": ["Mo 3.17 1.83 0.00", "S -3.18 3.67 1.56", "S -3.18 3.67 -1.56", "Mo 0.00 1.83 0.00", "S 1.59 0.92 1.56", "S 1.59 0.92 -1.56", "Mo -1.59 4.58 0.00", "S 0.00 3.67 1.56", "S 0.00 3.67 -1.56", "Mo 0.00 -3.67 0.00", "Mo -1.59 -0.92 0.00", "S 0.00 -1.83 1.56", "S 0.00 -1.83 -1.56", "Mo 1.59 -0.92 0.00", "S 3.18 -1.83 1.56", "S 3.18 -1.83 -1.56", "Mo -4.76 -0.92 0.00", "S -3.18 -1.83 1.56", "S -3.18 -1.83 -1.56", "S -4.76 0.92 1.56", "S -4.76 0.92 -1.56", "Mo -3.18 1.83 0.00", "S -1.59 0.92 1.56", "S -1.59 0.92 -1.56"], "landing_from_above": ["S -1.59 0.91 3.43", "Mo 3.18 1.83 0.00", "S -3.18 3.67 1.56", "S -3.18 3.68 -1.57", "Mo 0.03 1.85 -0.01", "S 1.59 0.92 1.56", "S 1.60 0.91 -1.57", "Mo -1.59 4.58 0.00", "S 0.00 3.67 1.56", "S 0.00 3.68 -1.57", "Mo 0.00 -3.67 0.00", "Mo -1.59 -0.95 -0.02", "S 0.00 -1.84 1.56", "S 0.01 -1.84 -1.57", "Mo 1.58 -0.92 0.00", "S 3.17 -1.83 1.56", "S 3.18 -1.83 -1.56", "Mo -4.76 -0.91 0.00", "S -3.17 -1.84 1.56", "S -3.19 -1.84 -1.57", "S -4.76 0.92 1.56", "S -4.78 0.91 -1.57", "Mo -3.20 1.85 -0.01", "S -1.59 0.92 1.51", "S -1.59 0.92 -1.54"], "top_of_the_path": ["S -1.43 0.82 0.00", "Mo 3.26 1.83 0.13", "S -3.30 3.68 1.62", "S -3.19 3.73 -1.51", "Mo 0.34 2.05 0.59", "S 1.86 0.79 1.80", "S 1.53 1.03 -1.33", "Mo -1.62 4.59 0.14", "S 0.05 3.97 1.86", "S 0.03 3.60 -1.27", "Mo 0.05 -3.73 -0.13", "Mo -1.60 -1.32 -0.59", "S -0.12 -1.84 1.33", "S 0.25 -2.00 -1.80", "Mo 1.61 -0.93 0.00", "S 3.17 -1.88 1.55", "S 3.22 -1.81 -1.55", "Mo -4.78 -0.89 -0.14", "S -3.10 -1.82 1.27", "S -3.42 -2.03 -1.86", "S -4.83 0.90 1.51", "S -4.84 1.02 -1.62", "Mo -3.35 1.94 0.00", "S -1.26 1.16 2.19", "S -1.64 0.51 -2.19"]}, "notes_on_the_results": {"doubts": ["At the top of the path the guest has pulled one of the sheet's atoms from its place."]}, "run_times": ["r²SCAN+rVV10 relaxations of the perfect sheet's unit in VASP, at eight lattice constants (3 atoms): 1,317 s on 8 vCPUs (AMD EPYC).", "r²SCAN+rVV10 relaxation in VASP, with any trials of other spin states, 10 runs (81 to 82 atoms): 344 to 13,238 s each on 32 vCPUs (AMD EPYC, Intel Xeon).", "a search for resting places and paths, by the learned potential PET-MAD-S 1.6 (82 atoms): 1,904 s on 8 vCPUs (Intel Xeon).", "r²SCAN+rVV10 relaxation of one image across its path, in VASP, 32 runs (82 atoms): 1,326 to 8,575 s each on 16 vCPUs (AMD EPYC, Intel Xeon).", "r²SCAN+rVV10 search for a saddle in VASP, with the guest's vibrations and any trials of other spin states there, 2 runs (82 atoms): 1,777 to 4,887 s each on 32 vCPUs (AMD EPYC).", "r²SCAN+rVV10 search for the lowest crossing of two spin states, in VASP (82 atoms): 8,391 s on 32 vCPUs (AMD EPYC).", "single points in VASP, with any trials of other spin states, by r²SCAN+rVV10, rev-vdW-DF2, RPBE+D3(0), 3 runs (81 to 82 atoms): 3,382 to 8,145 s each on 16 vCPUs (AMD EPYC).", "single points in VASP, with any trials of other spin states, by r²SCAN+rVV10, HSE06+D3(BJ), 3 runs (81 to 82 atoms): 1,816 to 3,079 s each on 32 vCPUs (AMD EPYC, Intel Xeon).", "single points in VASP, with any trials of other spin states, by r²SCAN+rVV10 (81 atoms): 8,422 s on 16 vCPUs (AMD EPYC).", "the guest's vibrations by finite differences, in r²SCAN+rVV10, in VASP (82 atoms): 1,105 s on 16 vCPUs (AMD EPYC).", "single points in VASP, with any trials of other spin states, by r²SCAN+rVV10, rev-vdW-DF2, RPBE+D3(0) (1 atoms): 748 s on 8 vCPUs (AMD EPYC).", "single points in VASP, with any trials of other spin states, by r²SCAN+rVV10, HSE06+D3(BJ) (1 atoms): 531 s on 8 vCPUs (AMD EPYC).", "single points in VASP, with any trials of other spin states, by r²SCAN+rVV10 (1 atoms): 139 s on 8 vCPUs (AMD EPYC)."]}